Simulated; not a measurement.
{"material": "amorphous SiO₂/largely crystalline HfO₂ with an oxide layer of 50% B and 50% Bi", "family": "dipole layers between amorphous silica and largely crystalline hafnia", "design": {"dopant": "Bi", "codopant": "B", "share": 50}, "added_cations_1e14_per_cm2": {"B": 3.63, "Bi": 3.63}, "method": "Learned potentials made this structure. NEP89 quenched the two films, and PET-MAD relaxed them, and then, with every mass set to 25 u, melted the middle of the stack at 5000 K, held it at 3200 K for 4.5 ps, cooled it to 1400 K in 9 ps and then to 100 K, and relaxed it. r²SCAN at 500 eV (PAW, Γ point, dipole correction) then relaxed it for up to 12 steps, towards 0.12 eV/Å. Atoms tagged 0 stayed where the potentials put them, and those tagged 2 moved as one body. The undoped stacks' and crystalline oxides' values were calculated beforehand in the DFT code, with the same PAW files. A threshold shift is the vacuum step of a blank, which is the same stack with a layer of HfO₂, less this stack's.", "check_against_measurements": "This method missed its check: for six elements, differences between mean shifts were 0.32 V off, where 0.25 was allowed and predicting no change gives 0.44. That supports a large change's direction, and not its size. The other quantities are unchecked. No measured shift was compared for B. No measured shift was compared for Bi.", "limits": "There is no silicon channel, gate metal or fixed charge, and the layer was put at the interface by hand. The potentials have no explicit long-range electrostatics. PET-MAD's energies favour large dipoles more than r²SCAN's do, so it probably exaggerates differences between layers. The slab's free faces can set its gap. The melt's height is fixed by an assumed volume for each oxide, which the added thickness mostly repeats.", "note": "This is one small glass. Its step scatters from glass to glass by 0.6 to 1.2 V, depending on the layer, so only the mean of many is a prediction. A state's shares are as the DFT code divides it among the atoms, and another division would give other shares.", "zero_of_the_shifts": "The blank only adds HfO₂ to HfO₂, which should shift nothing, yet its vacuum step lies 0.26 ± 0.05 V from that of the stack with no layer, for an unknown cause. So the zero of these shifts is unsure by about that much, and those from the blank were mostly more negative than the measured ones.", "threshold_shift_of_all_cells_V": {"mean": -0.601, "standard_error": 0.066, "cells": 128, "mean_from_the_stack_with_no_layer": -0.336}, "r2SCAN": {"vacuum_step_hafnia_less_silica_eV": -1.946, "slab_gap_eV": 3.186, "highest_filled_state_shares": {"Si": 0.01, "O": 0.87, "Hf": 0.01, "B": 0.01, "Bi": 0.1}, "lowest_empty_state_shares": {"Si": 0.0, "O": 0.44, "Hf": 0.1, "B": 0.0, "Bi": 0.46}, "threshold_shift_V": -0.075, "largest_force_left_eV_per_angstrom": 0.054, "dopants": {"B": {"effective_coordination_number": 2.96, "oxygen_bond_angstrom": 1.372, "share_of_its_oxygens_on_Si": 0.33, "share_of_its_oxygens_on_Hf": 0.5}, "Bi": {"effective_coordination_number": 3.48, "oxygen_bond_angstrom": 2.182, "share_of_its_oxygens_on_Si": 0.15, "share_of_its_oxygens_on_Hf": 0.69}}, "Si_O_Si_bridges": 43, "oxygens_on_one_Si": 10, "O_O_bonds": 0}, "structure_from_the_learned_potentials": {"cell_angstrom": [10.5, 10.5, 29.0], "elements": "Si O O Si O O Si O O O O O O O O O O O Si Si O Si O O O O Si Si O O Si O O Si Si O Si O Si Si O O O O Si Si O O O O O O O Si Si O O O Si Si Si O O Si O O O Si O O O Si O Hf Hf O Hf O O O Hf O O Hf O O O O O O Hf Hf Hf O O O O Hf O Hf Hf O O Hf Hf O O Hf O Hf Hf O Hf O Hf O Hf O O O O O Hf O O Hf O O O Hf O O O O O O O O O O O Hf O Hf O B O O O B O Bi B O O B O O Bi O Bi Bi O O", "tags": "11011001011100100110111101100100010001010000011110010010001101101000101011122212211221222112121122221112122112222112111122112212112121122122111211111111111111111111", "positions_angstrom": [[7.146, 8.916, 11.841], [3.486, 6.753, 9.708], [6.627, 9.704, 5.362], [3.621, 1.819, 13.386], [9.944, 4.167, 10.038], [6.718, 4.893, 7.556], [4.509, 2.993, 8.269], [5.894, 2.911, 9.107], [7.6, 8.615, 7.654], [1.183, 2.644, 11.031], [4.196, 6.498, 12.241], [7.063, 8.34, 10.308], [5.556, 5.339, 5.218], [1.045, 4.351, 5.879], [4.286, 9.987, 9.89], [8.348, 3.036, 8.219], [1.243, 9.675, 5.493], [7.448, 4.738, 10.106], [1.597, 8.952, 11.647], [0.204, 8.68, 6.269], [7.5, 7.644, 12.791], [0.4, 5.017, 14.55], [8.168, 10.077, 12.318], [1.298, 9.603, 10.191], [4.457, 6.346, 7.338], [0.487, 9.42, 12.696], [2.97, 6.409, 11.213], [7.862, 9.688, 6.439], [9.864, 2.401, 6.182], [1.687, 7.342, 11.572], [4.021, 10.445, 8.378], [7.293, 3.114, 5.771], [2.915, 6.08, 5.245], [0.285, 2.747, 9.659], [3.371, 5.82, 8.401], [4.822, 3.277, 6.689], [7.117, 3.914, 8.799], [9.173, 9.404, 9.677], [1.555, 5.878, 6.135], [8.909, 5.415, 10.325], [3.652, 4.265, 8.818], [3.831, 10.454, 5.258], [1.917, 5.953, 7.716], [3.85, 1.557, 8.468], [6.113, 4.17, 6.217], [4.346, 10.142, 11.508], [10.101, 6.43, 14.776], [3.064, 9.407, 12.119], [8.846, 5.918, 11.86], [1.891, 1.73, 6.111], [5.171, 9.845, 7.397], [4.292, 1.175, 12.058], [8.015, 0.734, 6.927], [0.844, 2.901, 6.616], [1.757, 3.8, 12.047], [9.223, 9.119, 5.761], [2.683, 10.059, 7.543], [0.941, 3.118, 8.229], [0.092, 9.978, 9.193], [8.196, 8.217, 9.153], [2.395, 0.167, 6.056], [2.356, 4.929, 11.092], [9.921, 3.825, 15.199], [8.362, 2.306, 6.748], [10.409, 1.135, 9.31], [4.749, 7.971, 5.339], [0.517, 7.113, 5.878], [4.431, 6.442, 5.724], [8.931, 6.729, 9.303], [0.293, 8.938, 7.876], [5.212, 7.818, 14.592], [5.069, 9.499, 5.798], [9.731, 2.031, 13.552], [0.147, 2.128, 19.572], [9.383, 7.754, 16.034], [3.646, 9.05, 21.962], [4.763, 7.302, 22.251], [6.128, 0.299, 23.723], [2.244, 7.732, 19.436], [3.644, 5.556, 21.962], [4.761, 0.301, 22.248], [1.782, 5.104, 15.385], [6.972, 5.405, 13.276], [7.427, 9.044, 23.352], [3.646, 2.053, 21.96], [5.31, 9.205, 18.199], [8.896, 5.548, 21.963], [6.172, 2.045, 21.765], [8.571, 0.295, 23.774], [7.338, 6.905, 19.668], [9.646, 0.018, 13.543], [2.178, 9.049, 23.356], [5.638, 5.523, 19.487], [3.322, 3.803, 23.775], [9.094, 9.557, 15.215], [5.694, 6.263, 17.68], [8.571, 3.793, 23.772], [4.76, 3.804, 22.248], [8.576, 7.297, 23.78], [7.423, 2.044, 23.349], [4.763, 0.764, 16.253], [7.39, 4.402, 18.996], [0.652, 0.325, 15.325], [2.175, 2.051, 23.351], [3.907, 9.051, 19.588], [0.879, 3.802, 23.724], [8.897, 9.044, 21.962], [9.762, 0.345, 16.891], [4.797, 3.697, 20.105], [10.015, 7.296, 22.254], [10.011, 3.796, 22.249], [0.926, 9.04, 21.771], [7.426, 5.546, 23.352], [2.958, 0.012, 15.973], [0.676, 9.064, 19.427], [3.327, 7.304, 23.782], [3.692, 2.128, 19.521], [0.078, 8.924, 17.465], [3.795, 2.152, 17.592], [1.951, 3.093, 19.598], [6.174, 9.043, 21.767], [6.134, 7.297, 23.725], [8.994, 5.703, 19.331], [0.491, 5.334, 18.328], [6.129, 3.8, 23.723], [2.175, 5.552, 23.354], [4.684, 0.408, 20.146], [0.922, 2.045, 21.767], [9.856, 3.901, 20.158], [6.847, 7.842, 17.916], [6.173, 5.547, 21.766], [2.286, 10.283, 19.358], [0.924, 5.545, 21.769], [10.247, 7.216, 20.11], [8.718, 6.666, 17.558], [3.321, 0.303, 23.773], [8.895, 2.044, 21.959], [6.277, 1.522, 17.634], [0.884, 7.296, 23.73], [0.88, 0.301, 23.724], [10.079, 0.218, 20.098], [1.767, 5.815, 19.722], [8.138, 9.685, 17.926], [10.011, 0.296, 22.249], [3.228, 5.219, 18.542], [1.994, 0.418, 15.103], [5.659, 9.462, 12.109], [3.01, 3.257, 12.947], [0.609, 1.566, 17.736], [7.758, 6.303, 12.634], [8.826, 1.812, 15.719], [7.536, 3.182, 17.186], [6.148, 8.531, 15.246], [5.954, 9.848, 15.514], [8.734, 1.89, 18.44], [9.515, 2.578, 14.757], [4.688, 7.237, 20.182], [7.252, 7.845, 15.85], [5.032, 5.839, 14.013], [2.327, 0.977, 13.887], [2.04, 3.942, 17.19], [7.219, 0.491, 19.309], [4.645, 1.936, 14.658], [0.688, 4.525, 13.033]]}, "structure_after_r2SCAN": {"cell_angstrom": [10.5, 10.5, 29.0], "elements": "Si O O Si O O Si O O O O O O O O O O O Si Si O Si O O O O Si Si O O Si O O Si Si O Si O Si Si O O O O Si Si O O O O O O O Si Si O O O Si Si Si O O Si O O O Si O O O Si O Hf Hf O Hf O O O Hf O O Hf O O O O O O Hf Hf Hf O O O O Hf O Hf Hf O O Hf Hf O O Hf O Hf Hf O Hf O Hf O Hf O O O O O Hf O O Hf O O O Hf O O O O O O O O O O O Hf O Hf O B O O O B O Bi B O O B O O Bi O Bi Bi O O", "tags": "11011001011100100110111101100100010001010000011110010010001101101000101011122212211221222112121122221112122112222112111122112212112121122122111211111111111111111111", "positions_angstrom": [[6.98, 8.718, 11.788], [3.445, 6.693, 9.744], [6.627, 9.704, 5.362], [3.399, 1.604, 13.39], [9.932, 4.116, 10.05], [6.718, 4.893, 7.556], [4.509, 2.993, 8.269], [5.894, 2.913, 9.106], [7.6, 8.615, 7.654], [1.121, 2.485, 10.983], [4.069, 6.278, 12.243], [6.999, 8.178, 10.251], [5.556, 5.339, 5.218], [1.045, 4.351, 5.879], [4.206, 9.922, 9.875], [8.348, 3.036, 8.219], [1.243, 9.675, 5.493], [7.441, 4.735, 10.105], [1.47, 8.787, 11.6], [0.204, 8.68, 6.269], [7.279, 7.457, 12.769], [0.213, 4.66, 14.518], [8.0, 9.88, 12.237], [1.215, 9.559, 10.201], [4.457, 6.346, 7.338], [0.329, 9.181, 12.645], [2.864, 6.252, 11.195], [7.862, 9.688, 6.439], [9.864, 2.401, 6.182], [1.562, 7.18, 11.493], [4.021, 10.445, 8.378], [7.293, 3.114, 5.771], [2.915, 6.08, 5.245], [0.238, 2.69, 9.618], [3.371, 5.82, 8.401], [4.822, 3.277, 6.689], [7.117, 3.914, 8.799], [9.122, 9.353, 9.677], [1.555, 5.878, 6.135], [8.915, 5.384, 10.317], [3.652, 4.265, 8.818], [3.831, 10.454, 5.258], [1.917, 5.953, 7.716], [3.85, 1.557, 8.468], [6.113, 4.17, 6.217], [4.206, 9.98, 11.492], [9.878, 6.04, 14.737], [2.932, 9.227, 12.102], [8.817, 5.895, 11.849], [1.891, 1.73, 6.111], [5.171, 9.845, 7.397], [4.124, 0.991, 12.083], [8.015, 0.734, 6.927], [0.844, 2.901, 6.616], [1.656, 3.628, 12.015], [9.223, 9.119, 5.761], [2.683, 10.059, 7.543], [0.941, 3.118, 8.229], [0.031, 9.946, 9.183], [8.175, 8.154, 9.135], [2.395, 0.167, 6.056], [2.251, 4.771, 11.078], [9.761, 3.429, 15.143], [8.362, 2.306, 6.748], [10.34, 1.096, 9.225], [4.749, 7.971, 5.339], [0.517, 7.113, 5.878], [4.431, 6.442, 5.724], [8.954, 6.686, 9.279], [0.293, 8.938, 7.876], [4.88, 7.398, 14.57], [5.069, 9.499, 5.798], [9.614, 1.71, 13.426], [-0.236, 1.51, 19.447], [9.04, 7.294, 15.96], [3.178, 8.363, 21.805], [4.295, 6.614, 22.094], [5.66, -0.388, 23.566], [1.809, 7.062, 19.312], [3.176, 4.868, 21.806], [4.293, -0.387, 22.092], [1.57, 4.717, 15.394], [6.916, 5.175, 13.172], [6.959, 8.357, 23.195], [3.178, 1.366, 21.804], [4.902, 8.519, 18.016], [8.428, 4.86, 21.806], [5.704, 1.358, 21.608], [8.103, -0.393, 23.617], [6.888, 6.218, 19.504], [9.446, -0.299, 13.502], [1.71, 8.362, 23.199], [5.142, 4.833, 19.271], [2.854, 3.115, 23.618], [8.841, 9.105, 15.112], [5.328, 5.572, 17.455], [8.103, 3.106, 23.616], [4.293, 3.116, 22.092], [8.108, 6.609, 23.623], [6.955, 1.357, 23.192], [4.468, 0.238, 16.107], [6.957, 3.731, 18.805], [0.415, -0.102, 15.233], [1.708, 1.364, 23.194], [3.498, 8.369, 19.408], [0.412, 3.114, 23.568], [8.43, 8.357, 21.805], [9.481, -0.174, 16.762], [4.368, 2.988, 19.959], [9.547, 6.609, 22.097], [9.543, 3.109, 22.093], [0.459, 8.352, 21.615], [6.958, 4.858, 23.195], [2.72, -0.561, 15.704], [0.265, 8.41, 19.335], [2.859, 6.616, 23.625], [3.237, 1.421, 19.419], [-0.266, 8.393, 17.356], [3.429, 1.475, 17.515], [1.556, 2.526, 19.52], [5.706, 8.355, 21.611], [5.666, 6.609, 23.568], [8.552, 5.064, 19.167], [0.148, 4.644, 18.196], [5.662, 3.112, 23.566], [1.707, 4.864, 23.198], [4.277, -0.295, 19.992], [0.454, 1.357, 21.61], [9.403, 3.243, 19.998], [6.448, 7.167, 17.752], [5.706, 4.859, 21.61], [1.866, 9.65, 19.284], [0.456, 4.858, 21.612], [9.791, 6.555, 19.962], [8.361, 6.07, 17.421], [2.854, -0.385, 23.616], [8.427, 1.356, 21.802], [5.955, 0.92, 17.494], [0.416, 6.608, 23.573], [0.412, -0.386, 23.567], [9.645, -0.422, 19.944], [1.383, 5.117, 19.61], [7.768, 9.023, 17.809], [9.544, -0.392, 22.093], [2.918, 4.612, 18.462], [1.745, 0.021, 14.96], [5.5, 9.26, 12.07], [2.879, 3.08, 12.962], [0.339, 1.003, 17.639], [7.659, 6.144, 12.582], [8.666, 1.368, 15.55], [7.177, 2.571, 16.997], [5.874, 8.104, 15.126], [5.762, 9.436, 15.347], [8.401, 1.243, 18.236], [9.37, 2.202, 14.644], [4.259, 6.559, 20.016], [6.946, 7.351, 15.721], [4.931, 5.442, 13.904], [2.054, 0.821, 13.869], [1.724, 3.368, 17.042], [6.882, -0.144, 19.151], [4.408, 1.609, 14.684], [0.532, 4.276, 12.986]]}, "run_times": ["melt and quench of 2 cells with the learned potential PET-MAD, 64 runs (164 atoms): 2,165 to 8,249 s each on 4 vCPUs (AMD EPYC, Intel Xeon).", "r²SCAN relaxation, 128 runs (164 atoms): 113 to 926 s each on 16 vCPUs (AMD EPYC, Intel Xeon).", "HSE06 single point, 4 runs (164 atoms): 850 to 1,168 s each on 16 vCPUs (Intel Xeon)."]}